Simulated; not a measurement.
{"formula": "TiSe3", "space_group": "P2_1/m", "property": "lattice thermal conductivity", "of": {"temperature_K": 600}, "method": {"name": "the phonons' Boltzmann equation with three-phonon, four-phonon and isotope scattering, and wave-like tunnelling between branches, on forces from r²SCAN+rVV10", "program": "The DFT code, phono3py 4.13 and FourPhonon 1.3, with our own scripts for the force constants", "known_error": "In our test of r²SCAN+rVV10 near 300 K on 14 crystals of layers or chains, and none of molecules, it was typically a factor of 1.4 from the measured value, and mostly too high."}, "notes": ["The conductivity is a mean over directions, for the perfect lattice as it is at 0 K, whether or not that survives to this temperature.", "The force constants were fitted to the forces in 178 randomly displaced supercells, without the long-range forces of Born charges, for which the crystal's gap in r²SCAN+rVV10 is too narrow.", "The strongest bonds set the cubic forces' share, which says little of a loosely held atom.", "The carriers' medians are weighted by the heat that each mode carries, and that of the free path needn't be the product of the other two. These medians follow whichever modes still carry the heat, so more scattering can raise them.", "Branches are counted from the lowest at each wavevector.", "The phonons' mesh has 1,309 wavevectors, and a listed mode's share of the heat is that of all its equivalent wavevectors together. The modes nearest Γ also stand for the longer waves that the mesh misses, so their shares, and those of the lowest frequencies, depend on the mesh. The four-phonon rates are sampled at random, so the lifetime and share of a mode that is scattered mostly that way can be far off.", "Tunnelling between branches is in the conductivity, and is left out of the shares of the heat and of the medians.", "The grains' walls are taken to scatter every phonon.", "An element's sites are numbered in the order in which the structure lists them.", "Wavevectors q are in the reciprocal axes of the conventional cell."], "caution": "Some of these results are doubtful; see the notes after them.", "structure": {"cell": {"a": 5.328, "b": 3.551, "c": 9.28, "beta": 97.81}, "sites": [["Ti", "2e", 0.2144, 0.25, 0.3443], ["Se", "2e", 0.0465, 0.25, 0.8203], ["Se", "2e", 0.6132, 0.25, 0.8277], ["Se", "2e", 0.7371, 0.25, 0.4504]], "relaxed_in": "r²SCAN+rVV10", "starting_structure": "a calculated one from the Alexandria database"}, "values": {"conductivity_W_per_m_K": 1.7, "conductivity_by_axis_W_per_m_K": {"a": null, "b": 3.2, "c": null}, "principal_conductivities_W_per_m_K": [null, null, 3.2], "isotopically_pure_conductivity_W_per_m_K": 1.7, "conductivity_in_100_nm_grains_W_per_m_K": 1.4, "frequency_below_which_heat_is_carried_in_100_nm_grains_cm-1": {"50%": 62, "90%": 116}, "percent_of_heat_by_the_lowest_three_branches_in_100_nm_grains": 60, "lattice_thermal_diffusivity_mm2_per_s": 0.9, "isochoric_heat_capacity_MJ_per_m3_K": 1.87, "heat_carriers": {"median_free_path_nm": 8.3, "median_speed_km_per_s": 2.2, "median_lifetime_ps": 3.5, "percent_of_heat_capacity_that_carries_half_the_heat": 2.1}, "frequency_below_which_heat_is_carried_cm-1": {"50%": 51, "90%": 112}, "percent_of_heat_by_frequency_cm-1": {"0 to 20": 12, "20 to 40": 29, "40 to 60": 15, "60 to 80": 15, "80 to 100": 13, "100 to 120": 9, "120 to 140": 3, "over 140": 4}, "percent_of_heat_by_branch": {"1": 23, "2": 21, "3": 22, "4": 5, "5": 5, "6": 7, "7 to 24": 18}, "modes_that_carry_the_most_heat": [{"branch": 3, "at": "q = (0, 1/17, 1/7)", "equivalent_wavevectors": 4, "frequency_cm-1": 31, "speed_km_per_s": 4.7, "lifetime_ps": 14, "percent_of_heat": 2.4}, {"branch": 3, "at": "q = (0, 1/17, 0)", "equivalent_wavevectors": 2, "frequency_cm-1": 29, "speed_km_per_s": 5.1, "lifetime_ps": 20, "percent_of_heat": 2.4}, {"branch": 3, "at": "q = (1/11, 1/17, 0)", "equivalent_wavevectors": 4, "frequency_cm-1": 33, "speed_km_per_s": 4.3, "lifetime_ps": 12, "percent_of_heat": 1.7}, {"branch": 2, "at": "q = (0, 1/17, 0)", "equivalent_wavevectors": 2, "frequency_cm-1": 12, "speed_km_per_s": 2.2, "lifetime_ps": 74, "percent_of_heat": 1.7}, {"branch": 1, "at": "q = (0, 1/17, 1/7)", "equivalent_wavevectors": 4, "frequency_cm-1": 13, "speed_km_per_s": 2.0, "lifetime_ps": 40, "percent_of_heat": 1.3}, {"branch": 3, "at": "q = (0, 0, 1/7)", "equivalent_wavevectors": 2, "frequency_cm-1": 16, "speed_km_per_s": 3.0, "lifetime_ps": 34, "percent_of_heat": 1.2}, {"branch": 3, "at": "q = (1/11, 1/17, −1/7)", "equivalent_wavevectors": 4, "frequency_cm-1": 34, "speed_km_per_s": 4.1, "lifetime_ps": 9.3, "percent_of_heat": 1.2}, {"branch": 2, "at": "q = (1/11, 0, 0)", "equivalent_wavevectors": 2, "frequency_cm-1": 12, "speed_km_per_s": 2.1, "lifetime_ps": 52, "percent_of_heat": 1.1}], "heat_capacity_weighted_anharmonic_linewidth_percent_of_frequency": 7.6, "cubic_forces_at_classical_thermal_displacements_percent_of_harmonic": 26, "four_phonon_percent_of_heat_carrying_phonons_scattering": 20, "tunnelling_percent_of_conductivity": 10}, "ground_state": {"method": "r²SCAN+rVV10", "program": "dft", "energy_above_hull_meV_per_atom": 11, "magnetic_order": "none"}, "notes_on_the_results": {"notes": ["The direction of the lowest principal value lies 2° from the normal to a and b.", "The lowest value by direction isn't settled, since much of it is tunnelling between modes, which this method overestimates across weakly bound layers or chains. So only the highest counts as a value.", "The conductivity would be 31% higher without four-phonon scattering, and 3% lower in the relaxation-time approximation.", "Our own correction for the longest sound waves, which phono3py's mesh samples poorly, gives 8% of the conductivity.", "Tunnelling isn't calculated again for the mean values without four-phonon scattering, with one isotope of each element and in grains, but is held at 0.17 W/(m K).", "By the fitted force constants, the lowest optical mode at Γ is 48 cm⁻¹, moving the atoms mostly along b, with 100% of its kinetic energy on Se (52% on Se2 and 48% on Se1); and the lowest mode of the waves that double the cell, at q = (0, 0, 1/2), is 14 cm⁻¹, moving the atoms mostly along a, with 83% of its kinetic energy on Se (29% on Se3 and 27% on Se1) and 17% on Ti. Under 40 cm⁻¹ the fit can be off by tens of cm⁻¹, and can hide a weak instability.", "At 600 K its phonons are strongly damped. Heat then also shifts their frequencies, which is left out, and can change the value by a third or more.", "A separate calculation of its harmonic spectrum, by frozen waves, found no imaginary mode at its own wavevectors.", "The remaining notes are on the crystal's structure and ground state.", "In r²SCAN+rVV10, a gap as narrow as this crystal's is often half the real one, or less."]}, "run_times": {"this_property": ["Drawing of randomly displaced supercells: 1 s on 4 vCPUs (Intel Xeon).", "r²SCAN+rVV10 single point, 182 runs: from 15 s (24 atoms, 36 k-points) to 60 s (40 atoms, 3×3×3 k-mesh) on 16 vCPUs (AMD EPYC), summing to 94 min.", "phono3py and FourPhonon, phonon Boltzmann transport with three-phonon scattering and randomly sampled four-phonon processes, after a fit of force constants to given forces (8 atoms, 1,309 three-phonon q-points): 5.0 min on 16 vCPUs (AMD EPYC).", "Together these used 27 vCPU-hours."]}}